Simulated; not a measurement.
{"formula": "C26H16N6", "space_group": "P-1", "property": "relaxed structure and formation energy", "method": {"name": "r²SCAN+rVV10", "program": "dft", "known_error": "On molecular and organic crystals with hydrogen in our tests, none with a Hubbard U, it put 14 formation energies 0.1 eV per atom below their measured enthalpies, and made volumes 5% too small, on average. Its competing phases and elements may have used any of our builds. Put on one zero, their energies agreed within 0.13 meV per atom in nine of ten, but about one magnetic run in fifty ended in another state."}, "notes": ["The hull is built from a list of measured and predicted phases of these elements, in the same method. Most of those were relaxed by a learned potential and then loosely by DFT, which in a few left the potential's cell as it was.", "The formation energy leaves out zero-point energy, which matters with so much hydrogen.", "The cohesive energy is relative to free atoms, and not to free molecules.", "An organic compound can lie far above the hull and still keep, since its bonds change only over high barriers.", "The groups are judged by their atoms' distances, and leave out bonds to metals.", "A label such as C1 counts that element's sites, in the structure's order.", "The formation energy is relative to graphite, H₂ molecules and N₂ molecules.", "Our list of phases has no other structure of this formula, so none was compared.", "In a crystal of molecules, the gap in r²SCAN+rVV10 was typically 35 to 45% narrower than by G₀W₀ in our tests."], "values": {"formation_energy_eV_per_atom": 0.136, "energy_above_hull_meV_per_atom": 300, "cohesive_energy_eV_per_atom": 5.42, "band_gap_eV": 2.09, "gap_is_direct": false, "least_direct_gap_eV": 2.12, "density_g_per_cm3": 1.36, "volume_Å3_per_atom": 10.47, "magnetic_order": "none", "covalent_groups_of_non_metals_per_formula_unit": {"C8H7N": 2, "C10H2N4": 1}, "dimensions_of_bonding": 0, "is_polar": false, "nearest_neighbours_Å": {"C–H": 1.08, "C–N": 1.15, "C–C": 1.39}, "neighbours": {"C1": "3 C (1 at 1.39, 1 at 1.40 and 1 at 1.51 Å)", "C2, C4, C5, C7, C10 and C11": "1 H at 1.08 Å and 2 C at 1.39 to 1.40 Å (C–C–C 119 to 120°)", "C3 and C9": "3 C at 1.39 to 1.42 Å", "C6, C12 and C13": "1 N at 1.15 to 1.16 Å and 1 C at 1.42 to 1.45 Å (N–C–C 178 to 180°)", "C8": "2 H at 1.09 and 1.10 Å (106° apart) and 2 C at 1.45 and 1.51 Å (C–C–C 113°)", "H1, H2, H3, H4, H5, H6, H7 and H8": "1 C at 1.08 to 1.10 Å", "N1, N2 and N3": "1 C at 1.15 to 1.16 Å"}, "lowest_mixture_of_other_formulas": [{"formula": "C", "share_of_atoms": 0.531}, {"formula": "NH3", "space_group": "P2_13", "share_of_atoms": 0.417, "formation_energy_eV_per_atom": -0.365, "structure_is_from": "the Materials Project"}, {"formula": "C3H6N6", "space_group": "P2_1/c", "share_of_atoms": 0.052, "formation_energy_eV_per_atom": -0.23}], "energy_above_that_mixture_meV_per_atom": 300}, "measured": ["Measured at 299 K: a = 7.682 Å, b = 7.767 Å, c = 10.957 Å, α = 103.05°, β = 93.80° and γ = 117.61° (Journal of the American Chemical Society, 1997; COD 4116985). The relaxed volume is 9.1% smaller. In the measured cell, the relaxed fractional coordinates put every atom but H within 0.15 Å of its measured place, and every H within 0.34 Å. A measured place of H is often rough, above all where it was found with X-rays, which hardly see H and put it too near the atom that it is bonded to. One C atom's nearest N in the measured crystal lies at 1.13 Å, and in the relaxed one those two lie 1.16 Å apart. Either the calculation or the measurement may be at fault, since published coordinates are often much less sure than the cell.", "Measured: volume 11.52 Å³/atom (299 K, diffraction)."], "structure": {"cell": {"a": 7.33, "b": 7.395, "c": 10.785, "alpha": 105, "beta": 92.47, "gamma": 115.29}, "sites": [["C", "2i", 0.0291, 0.2154, 0.1231], ["C", "2i", 0.0693, 0.9566, 0.7113], ["C", "2i", 0.0728, 0.5954, 0.4048], ["C", "2i", 0.0809, 0.1514, 0.2241], ["C", "2i", 0.137, 0.4978, 0.5948], ["C", "2i", 0.1477, 0.6903, 0.3067], ["C", "2i", 0.1743, 0.8279, 0.9118], ["C", "2i", 0.1849, 0.3274, 0.0468], ["C", "2i", 0.21, 0.5939, 0.4999], ["C", "2i", 0.272, 1.0015, 0.7473], ["C", "2i", 0.324, 0.936, 0.8474], ["C", "2i", 0.3948, 0.4066, 0.1088], ["C", "2i", 0.4245, 0.6939, 0.5006], ["H", "2i", 0.027, 1.0054, 0.6328], ["H", "2i", 0.1629, 0.223, 0.9486], ["H", "2i", 0.1656, 0.4603, 0.0335], ["H", "2i", 0.2148, 0.7775, 0.99], ["H", "2i", 0.2382, 0.1837, 0.2525], ["H", "2i", 0.2417, 0.4973, 0.6687], ["H", "2i", 0.3888, 0.0872, 0.6979], ["H", "2i", 0.4813, 0.9678, 0.874], ["N", "2i", 0.2093, 0.7665, 0.2266], ["N", "2i", 0.4011, 0.2227, 0.4986], ["N", "2i", 0.4396, 0.5316, 0.8394]], "relaxed_in": "r²SCAN+rVV10", "before_relaxation": {"source": "a measured one from the Crystallography Open Database", "space_group": "P-1", "cell": {"a": 7.682, "b": 7.767, "c": 10.957, "alpha": 103.05, "beta": 93.8, "gamma": 117.61}, "sites": [["C", "2i", 0.0358, 0.2151, 0.1268], ["C", "2i", 0.0637, 0.9514, 0.7105], ["C", "2i", 0.0722, 0.5939, 0.4065], ["C", "2i", 0.0829, 0.1543, 0.2257], ["C", "2i", 0.1332, 0.4976, 0.5929], ["C", "2i", 0.1453, 0.688, 0.308], ["C", "2i", 0.1601, 0.8291, 0.9097], ["C", "2i", 0.1899, 0.3269, 0.0515], ["C", "2i", 0.2019, 0.5903, 0.4983], ["C", "2i", 0.258, 0.9962, 0.7485], ["C", "2i", 0.3049, 0.9344, 0.8463], ["C", "2i", 0.3948, 0.3983, 0.1115], ["C", "2i", 0.415, 0.6884, 0.4978], ["H", "2i", 0.027, 0.99, 0.641], ["H", "2i", 0.159, 0.237, 0.967], ["H", "2i", 0.174, 0.442, 0.036], ["H", "2i", 0.188, 0.779, 0.977], ["H", "2i", 0.211, 0.176, 0.256], ["H", "2i", 0.225, 0.492, 0.654], ["H", "2i", 0.345, 0.068, 0.704], ["H", "2i", 0.435, 0.962, 0.874], ["N", "2i", 0.2029, 0.7614, 0.2301], ["N", "2i", 0.4184, 0.2337, 0.5019], ["N", "2i", 0.4461, 0.5464, 0.8406]]}}, "notes_on_the_results": {"notes": ["DFT reaches this structure both by itself and after a learned potential has taken the relaxation's first steps. No distortion of lower symmetry was looked for, except any that an order of spins or orbitals brings, so the crystal may be unstable against one.", "Its volume ends 9% smaller than in the measured structure from which it began. The calculation leaves out thermal and zero-point expansion.", "The strongest bonds, judged by their lengths, form separate C₈H₇N and C₁₀H₂N₄ groups, and the shortest contact between those is H–N at 2.18 Å. Between atoms other than H it is C–C at 3.16 Å.", "No moments survive from a start with parallel spins.", "The band gap is indirect, from the zone-boundary point k = (0, 0.5, 0) to the zone-boundary point k = (0, 0, 0.5). The least direct gap lies at the zone-boundary point k = (0, 0.5, 0). Here k is in the reciprocal axes of the conventional cell."]}, "run_times": {"relaxation_and_ground_state": ["The learned potential PET-MAD, first guess at the structure, which DFT may not use (48 atoms): 24 s on 4 vCPUs (AMD EPYC).", "r²SCAN+rVV10 single point, 2 runs (48 atoms, 18 k-points, spin-polarised): 10 to 11 s each on 16 vCPUs.", "r²SCAN+rVV10 relaxation, 5 runs (48 atoms): from 8 s (18 k-points, 2 steps) to 26 s (18 k-points, 14 steps) on 16 vCPUs (AMD EPYC), summing to 81 s.", "r²SCAN+rVV10 single point with band energies, 2 runs (48 atoms, 24 k-points): 13 s (bands at 45 k-points) and 18 s (bands at 92 k-points) on 16 vCPUs (AMD EPYC).", "Together these used 37 vCPU-minutes."]}}